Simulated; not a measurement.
{"film": "amorphous In–Ga oxide (In:Ga = 3:1)", "defect": "one added H", "method": "Plane-wave PAW DFT in VASP 6.6.1, with the potentials In_d, Ga_d_GW, Zn, O and H, at 450 eV, in a periodic amorphous cell of about 72 metal atoms, made self-consistent at the one k-point (¼, ¼, ¼). Each run begins with a rough one in PBEsol, which in a charged cell gives a BRMIX warning, as it starts from neutral atoms. Every run is a single point at a structure that r²SCAN relaxed in our DFT code, in a cell that a learned potential had quenched. A defect's structure is a minimum from a search about one site. It needn't be the lowest there, nor its charge the stable one. The cell has one defect for about 100 O, and a uniform background cancels any charge. Its O are matched to the perfect film's by the least movement, which also names any vacant site, and a distance from the defect is from the nearest of that site and its H. r²SCAN and LAK are meta-GGAs, and HSE06 is a screened hybrid. A shift is a core electron's binding energy, as XPS sees it, less its element's mean in the perfect cell. An initial-state shift has no hole, and is that of the depth of r²SCAN's 1s level, for the metals too. A shift with the hole comes from the cost in total energy of taking an electron from one atom's O 1s, In 3d, Ga 2p or Zn 2p shell and out of the cell, while the valence electrons relax, without spin, and the atoms and the other core electrons are held. That cost less the 1s level's depth is set against its mean over eight O, or two atoms of that metal, drawn at random from the perfect cell, and the difference is added to the initial-state shift. A defect's cell is aligned with the perfect one on the levels of the half of the atoms that lie furthest from the defect. The atoms described are any hydroxyl's O, the nearest metal to any H on metal and, where electrons are trapped, the nearby metal or pair of metals whose spheres gain most s electrons in r²SCAN. Beside an H, those must also match the metals that hold the electrons in our DFT code. If that leaves no O or no metal, the most changed one is added, which is that within 4 Å whose 1s level the defect moves most, up or down. In, Ga and Zn count as bonded to O within 2.65, 2.35 and 2.5 Å, and to H within 2.45, 2.2 and 2.25, and H to O within 1.3.", "film's_making": "The film is modelled by 8 cubic, periodic and stoichiometric cells of 180 atoms, with no surface and no hydrogen of their own. A learned potential cooled each from a melt, at 10 K/ps from 1,900 to 700 K, at no pressure. r²SCAN relaxed the cells to zero pressure, though a cube keeps a shear stress of about 1 GPa, and aged them: it put a vacancy (neutral, and +2) or a proton at each O, or a hydride beside each metal atom, relaxed, undid that and relaxed again, and kept any form that was over 0.04 eV lower with no O–O or metal–metal bond. A wider search can still find lower ones. A sputtered or ALD film isn't made so, and its structure may differ.", "known_errors": "An initial-state shift can have the wrong sign beside a defect: in our first 450 or so defects, r²SCAN's hole added 0.4 to 1.0 eV at a hydroxyl, and took 0.3 to 1.0 eV from a metal with trapped electrons, 0.2 ± 0.1 from a hydride's metal and 0.1 ± 0.2 from an O beside a vacancy. Beside a charged defect that was alone, with no free carriers, the shifts would be roughly 0.2 eV higher for each positive charge and lower for each negative one, which can be 100% of them, and that isn't added. The few drawn atoms leave the zero of the shifts with a hole unsure by about 0.04 eV, or 8% of a shift of 0.5 eV. In five defects' cells, a cutoff of 600 eV or four k-points moved r²SCAN's shifts by at most 0.01 eV, or 2% of their mean size. Between gases, such shifts were within about 5% of those of PySCF with all electrons, though each metal had only two or three gases. No larger cell was tried, and no second code has repeated a film.", "lab_check": "Against hydroxyls' measured O 1s shifts in eight crystalline hydroxides and oxyhydroxides, r²SCAN's were 14% (0.16 eV) off on average, mostly too small, which passes our bar of 25%. LAK's and HSE06's were 12% off. In amorphous InGaZnO₄, ZnGa₂O₄ and ZnAl₂O₄, seven separations of O 1s from a metal's line, less the same in that metal's own oxide, were 92% (0.23 eV) off in r²SCAN, which misses that bar, though the sources themselves scatter by 0.1 to 0.3 eV. The shifts of metal–metal bonds in GaSe and InSe had the right sign and were 33% too small, but are too few for a test. No shift at a vacancy or a hydride was checked.", "series": "XPS shifts: added H atoms in amorphous In–Ga oxide (In:Ga = 3:1)", "cell": {"name": "cell 6, site 129", "atoms_with_no_defect": "In54 Ga18 O108", "side_Å": 13.28, "film's_density_g/cm³": 6.51}, "charge": "−1", "hydrogen_is": "H on metal", "atoms_within_4_Å_of_the_defect_or_described_below,_by_their_numbers_in_this_cell,_xyz_in_Å": "H 180: 0.00 0.00 0.00; In 52: 0.46 -1.29 1.06; In 0: 0.55 1.74 -0.86; O 130: 0.16 0.16 -2.27; O 152: -1.31 2.03 0.46; O 106: 1.89 1.60 0.74; O 81: -2.48 -0.60 -0.60; O 122: -0.64 -0.27 2.60; O 168: 2.27 -1.41 -0.41; In 46: -0.46 1.84 2.34; O 132: -0.72 -2.91 0.55; In 53: -1.90 -0.67 -2.62; In 50: 1.49 -1.58 -2.60; In 43: -3.17 1.32 -0.39; In 36: 3.52 0.14 0.39; O 135: 1.94 -1.77 2.49; In 25: -2.75 -2.55 0.03; O 107: -0.29 3.68 -1.29; O 83: 1.90 2.21 -2.64; O 137: -2.68 1.46 -2.48", "about_this_form": ["This form came from a search for H on metal, which usually isn't the lowest at this charge: in r²SCAN a hydroxyl beside a metal–metal bond is often lower."], "atoms": [{"line": "O 1s of atom 106", "is": "the most changed O within 4 Å", "neighbours_(and_how_many_O_each_metal_has)": "In at 2.09 Å (5 O), In at 2.16 Å (6 O), In at 2.21 Å (5 O)", "from_the_defect_Å": 2.58, "in_the_perfect_film": "In at 2.09 Å (5 O), In at 2.27 Å (5 O), In at 2.32 Å (6 O), In at 2.56 Å (6 O)", "moved_from_there_Å": 0.35, "initial-state_shift_in_r²SCAN_eV": -0.02, "of_which_the_change_from_the_perfect_film_eV": -0.46, "shift_with_the_hole_eV": {"r²SCAN": -0.22, "LAK": -0.21, "HSE06": -0.24}}, {"line": "In 3d of atom 52", "is": "the nearest metal to an H on metal", "neighbours": "O at 2.07, 2.11, 2.14 and 2.34 Å; H at 1.73 Å; nearest metal In at 3.45 Å", "from_the_defect_Å": 1.73, "in_the_perfect_film": "O at 2.04, 2.05, 2.10 and 2.14 Å; nearest metal In at 3.38 Å", "moved_from_there_Å": 0.09, "initial-state_shift_in_r²SCAN_eV": -0.01, "of_which_the_change_from_the_perfect_film_eV": -0.53, "shift_with_the_hole_eV": {"r²SCAN": -0.18, "LAK": -0.19, "HSE06": -0.2}}], "other_atoms_within_4_Å": {"columns": "the atom (and its neighbours), its distance from the defect in Å, its initial-state shift in r²SCAN, and the change in that from the perfect film, in eV", "rows": ["In 0 (5 O and 1 H, was 5 O) 2.01 0.27 -0.09", "O 130 (In4) 2.28 0.06 -0.20", "O 152 (In3Ga) 2.46 -0.03 -0.02", "O 81 (In3) 2.62 -0.74 0.00", "O 122 (In3) 2.69 -0.42 -0.36", "O 168 (In4) 2.70 0.46 -0.37", "In 46 (5 O, was 6 O) 3.01 0.15 0.12", "O 132 (In2Ga) 3.05 -0.06 -0.06", "In 53 (7 O) 3.30 -0.10 0.04", "In 50 (5 O, was 6 O) 3.38 0.43 -0.03", "In 43 (6 O) 3.46 -0.28 0.04", "In 36 (5 O) 3.54 0.42 -0.12", "O 135 (In2Ga) 3.62 0.11 0.01", "In 25 (5 O) 3.76 -0.31 0.03", "O 107 (In3Ga) 3.91 -0.01 -0.04", "O 83 (In4) 3.93 -0.05 -0.12", "O 137 (In4) 3.94 -0.49 0.05"]}, "initial-state_shifts_in_r²SCAN_of_the_cell's_108_O": {"mean_change_from_the_perfect_film_of_the_11_within_4_Å_eV": -0.14, "greatest_eV": {"here": 0.75, "at_the_same_sites_in_the_perfect_film": 0.85}, "number_over_+0.8_eV": {"here": 0, "at_the_same_sites_in_the_perfect_film": 3}}, "rough_addition_to_the_shifts_beside_the_defect_if_it_were_alone,_with_no_background_or_free_carriers,_as_a_point_charge_in_the_film's_calculated_static_permittivity_eV": -0.17, "mean_seconds_for_one_hole_on_16_vCPUs,_with_the_last_two_starting_from_r²SCAN's_orbitals": {"the start in PBEsol": 269, "r²SCAN": 343, "LAK": 506, "HSE06": 2290}, "run_times": ["r²SCAN ground state, with core levels and field gradients, in VASP, 2 runs (180 to 181 atoms): 662 to 853 s each on 16 vCPUs (AMD EPYC).", "single points with a core hole in r²SCAN, then LAK, then HSE06, in VASP, 2 runs (181 atoms): 3,247 to 3,571 s each on 16 vCPUs (Intel Xeon).", "LAK ground state, with core levels and field gradients, in VASP (181 atoms): 1,164 s on 16 vCPUs (AMD EPYC).", "HSE06 ground state, with core levels and field gradients, in VASP (181 atoms): 2,160 s on 16 vCPUs (AMD EPYC)."]}